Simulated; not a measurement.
{"stack_from_the_bottom_up": "Ru(0001) | 3 atomic planes of Ta-terminated WC-type TaN(0001) | Ru(0001)", "subject": "The electrical resistance and the adhesion of a thin crystalline layer between two conductors, as at the floor of a via in a chip's wiring.", "series": ["Conductors on both sides of 3 atomic planes of Ta-terminated WC-type TaN(0001) (what changes is the conductor, and with it the match of the lattices)", "Films of Ta-terminated WC-type TaN(0001) between two crystals of Ru(0001) (what changes is the film's thickness)"], "method": {"structure": "Plane-wave PAW r²SCAN in our DFT code, at 0 K, with a smooth cutoff centred on 510 eV and no spin–orbit coupling. The slab has 199 atoms and 100 Å², with vacuum beyond it and a dipole correction. Its crystals share one plane lattice, at which each bulk was relaxed along the normal. Each lead's outer planes keep that bulk's spacing, and the upper ones move as one block. The rest was relaxed with 8 k-points in the plane and 0.2 eV of Gaussian smearing, without spin.", "search": "The learned potentials PET-MAD-XS and PET-MAD proposed forms, in 990 relaxations and short anneals. Those varied each crystal's translation and twin, and the number of each lead's atoms at its face (by whole formula units), which come from or go to its bulk. The first, independent searches ended 0.00 and 0.30 J/m² over PET-MAD's lowest, and others went on from their forms, so a lower one may well exist. r²SCAN relaxed 6 forms, and the lowest that kept both leads' crystals whole is given, whose start PET-MAD had put 0.02 J/m² over its own. The faces, their terminations and orientation, and the repeat were chosen, and not searched. The interfaces were kept sharp, so mixing and reaction weren't tried.", "resistance": "Landauer transmission at zero bias between two semi-infinite perfect crystals, from plane-wave PAW DFT in our DFT code, in r²SCAN, PBEsol and LAK (the meta-GGA of Lebeda, Aschebrock and Kümmel), all on one structure. The junction's potential comes from a slab of 375 atoms, with about 15 Å or more of each crystal, k-points that span 38 Å or more, a Gaussian smearing of 0.1 eV and no search for lower electronic states. Each crystal's potential comes from a bulk run of its own. The plane waves fade out smoothly around 510 eV in r²SCAN, 480 eV in PBEsol and 570 eV in LAK. The conductance per area, G, is averaged over the electrons' energies at 300 K, with the atoms at rest, and is summed over 52 inequivalent k-points in r²SCAN, on a fixed mesh of 10×10. With G₁ and G₂ the perfect crystals' ballistic conductances, the specific resistance is 1/G − (1/G₁ + 1/G₂)/2, a formula that takes the arriving electrons' directions to be randomised. 1 fΩ m² is 10⁻¹⁵ Ω m².", "adhesion": "The work of adhesion parts two materials. A bare lead is left with a perfect, pure face, for which any atoms come from or go to its bulk, and a film stays on its other side. The stack has the same layers from both ends, so only its upper side was parted. Each half keeps the stack's plane lattice, and was shaken and relaxed by r²SCAN, with no search for reconstructions. The energies are single points with 16 k-points and 0.15 eV of smearing, extrapolated to none, each with a search for lower electronic states, which tries other magnetic orders in r²SCAN only. PBEsol and RPBE use r²SCAN's structures, scaled evenly to their own mean volume of the two leads."}, "checks_and_errors": {"resistance": "This method missed its lab check. On sharp joins of 27 pairs of elemental metals, the main method differed from the resistances measured in cold, mostly sputtered multilayers by a factor of 1.8 on average, with 16 too high, and several off by over threefold. A magnet counted by a quarter of the sum of its two spins' resistances. Without the 4 pairs that mix most in those samples the mean factor was 1.6. Where two pairs' measurements differ by over 75%, it ordered them rightly 83% of the time. Through a layer of h-BN it was many orders of magnitude under the one measurement, whose transferred sheet may not have been in clean contact. We found no usable measurement for a conducting liner, a residue or a compound's join. As a second code, SIESTA with TBtrans repeated 88 of our smaller junctions in PBEsol, on the same structures and by the same formula. Of those, 53 had a liner or residue, and 81 were drawn at random. It gave no result on 2 more. It hadn't finished 2 more. Our DFT code's whole resistance differed from SIESTA's by a median 1.9%, and by at most 17%.", "adhesion": "Works of adhesion missed our lab check, on 12 similar pairs, nearly all with Cu. Clean cells at 0 K differed from the measurements, most of which were made hot, by 99% of their size on average (10 too high).", "our_tests_of_these_stacks": "In 12 stacks, longer leads with refined k-points moved the resistance by under 4%, but by 9% through graphene. In eight, denser k-points moved the work by under 1%. Relaxing 4 Å more of each lead moved the work by up to 3%, and the resistance by up to 4% in six joins and by 5, 9 and 21% through three crystalline films. In 11 such stacks drawn at random, a search of twice the effort from another seed found a form over 0.01 J/m² lower once, by 0.08 J/m². The match matters more: Mo(001) | TiN(001) | Mo(001) had about three times the resistance and twice the adhesion with Mo[100] along TiN[110], atom for atom, as with their cube axes aligned, at 8:9 cells.", "limits": "The film has no vacancies or grain boundaries, and its atoms are at rest, so it lacks a real film's own resistivity, and its resistance needn't rise with its thickness. A real liner is often amorphous, off its formula or oxidised. A small repeat has no widely spaced misfit dislocations, and fixes the crystals' orientation and strain."}, "layers_in_r²SCAN": {"lower Ru": {"crystal": "hcp", "surface_cells": 16, "principal_strains_in_the_plane_percent": [-0.7, -0.7], "strain_along_the_normal_percent": 0.4}, "TaN": {"crystal": "WC type", "surface_cells": 13, "principal_strains_in_the_plane_percent": [1.4, 1.4], "height_from_its_lowest_atom_to_its_highest_A": 2.79, "mean_and_largest_distance_of_an_atom_from_its_crystal's_site_A": [0.77, 1.23], "least_angle_between_its_closest_rows_of_metal_atoms_and_those_of_the_crystal_below_deg": 14}, "upper Ru": {"crystal": "hcp", "surface_cells": 16, "principal_strains_in_the_plane_percent": [-0.7, -0.7], "strain_along_the_normal_percent": 0.4, "least_angle_between_its_closest_rows_of_metal_atoms_and_those_of_the_crystal_below_deg": 14}, "atoms_added_to_the_lower_and_the_upper_lead's_perfect_face": [0, 0]}, "resistance": {"by_method": {"r²SCAN": {"specific_resistance_fOhm_m2": 1.14, "conductance_per_fOhm_m2": 0.5752, "perfect_crystal's_ballistic_conductance_per_fOhm_m2": 1.68, "percent_of_channels_reflected": 65.8, "change_in_the_resistance_on_every_other_k_point_percent": 2.4}, "PBEsol": {"specific_resistance_fOhm_m2": 1.1, "conductance_per_fOhm_m2": 0.5892, "perfect_crystal's_ballistic_conductance_per_fOhm_m2": 1.68, "percent_of_channels_reflected": 64.8, "change_in_the_resistance_on_every_other_k_point_percent": 2.2}, "LAK": {"specific_resistance_fOhm_m2": 1.17, "conductance_per_fOhm_m2": 0.5678, "perfect_crystal's_ballistic_conductance_per_fOhm_m2": 1.69, "percent_of_channels_reflected": 66.3, "change_in_the_resistance_on_every_other_k_point_percent": 2.4}}, "range_across_methods_as_percent_of_their_mean": 6.0, "what_it_adds_to_a_via_of_10_by_10_nm_in_r²SCAN_ohm": 11.4}, "adhesion": {"TaN | upper Ru": {"work_of_adhesion_J_m2": {"r²SCAN": 5.76, "PBEsol": 5.97, "RPBE": 4.99}, "work_functions_of_the_parted_faces_in_r²SCAN_eV": {"lower half": 5.19, "upper half": 4.99}}}, "with_copper_for_comparison": {"Cu(111) | 3 atomic planes of Ta-terminated WC-type TaN(0001) | Cu(111)": {"specific_resistance_fOhm_m2": {"r²SCAN": 1.91, "PBEsol": 1.69, "LAK": 2.14}, "work_of_adhesion_J_m2": {"r²SCAN": 3.91, "PBEsol": 4.09, "RPBE": 3.21}}}, "bonds_and_charges_in_r²SCAN": {"lower Ru | TaN": {"spacing_of_the_two_first_layers_A": 2.27, "their_ranges_of_heights_A": [0.2, 0.08], "pairs_of_the_two_materials": {"Ru-N": {"shortest_A": 3.65}, "Ru-Ta": {"shortest_A": 2.47, "within_3.48_A": {"per_nm2": 47.0, "mean_A": 2.9}}}, "atoms_at_the_interface": {"lower Ru": {"Ru": {"atoms": 16, "mean_bader_charge_e": -0.34}}, "TaN": {"Ta": {"atoms": 13, "mean_bader_charge_e": 1.31}}}}, "TaN | upper Ru": {"spacing_of_the_two_first_layers_A": 2.27, "their_ranges_of_heights_A": [0.08, 0.2], "pairs_of_the_two_materials": {"N-Ru": {"shortest_A": 3.65}, "Ta-Ru": {"shortest_A": 2.47, "within_3.48_A": {"per_nm2": 47.0, "mean_A": 2.9}}}, "atoms_at_the_interface": {"TaN": {"Ta": {"atoms": 13, "mean_bader_charge_e": 1.31}}, "upper Ru": {"Ru": {"atoms": 16, "mean_bader_charge_e": -0.34}}}}, "the leads' deeper relaxed planes": {"lower Ru": {"Ru": {"atoms": 32, "mean_bader_charge_e": 0.0}}, "upper Ru": {"Ru": {"atoms": 32, "mean_bader_charge_e": 0.0}}}, "net_bader_charge_e_per_nm2": {"lower Ru": -5.4, "TaN": 10.9, "upper Ru": -5.4}}, "notes": ["The TaN is partly rebuilt, with its atoms 0.8 Å from its crystal's sites on average, and up to 1.2 Å."], "structure": {"about": "The relaxed slab. Its first 32 atoms and its next 32 are perfect crystal, which the lower and the upper lead continue.", "cell_A": [[10.7408, 0.0, 0.0], [-5.3704, 9.3018, 0.0], [0.0, 0.0, 38.0]], "atoms_A": [["Ru", 0.0, 0.0, 8.639], ["Ru", -1.343, 2.325, 8.639], ["Ru", -2.685, 4.651, 8.639], ["Ru", -4.028, 6.976, 8.639], ["Ru", 2.685, 0.0, 8.639], ["Ru", 1.343, 2.325, 8.639], ["Ru", 0.0, 4.651, 8.639], ["Ru", -1.343, 6.976, 8.639], ["Ru", 5.37, 0.0, 8.639], ["Ru", 4.028, 2.325, 8.639], ["Ru", 2.685, 4.651, 8.639], ["Ru", 1.343, 6.976, 8.639], ["Ru", 8.056, 0.0, 8.639], ["Ru", 6.713, 2.325, 8.639], ["Ru", 5.37, 4.651, 8.639], ["Ru", 4.028, 6.976, 8.639], ["Ru", -4.028, 8.527, 6.5], ["Ru", 0.0, 1.55, 6.5], ["Ru", -1.343, 3.876, 6.5], ["Ru", -2.685, 6.201, 6.5], ["Ru", -1.343, 8.527, 6.5], ["Ru", 2.685, 1.55, 6.5], ["Ru", 1.343, 3.876, 6.5], ["Ru", 0.0, 6.201, 6.5], ["Ru", 1.343, 8.527, 6.5], ["Ru", 5.37, 1.55, 6.5], ["Ru", 4.028, 3.876, 6.5], ["Ru", 2.685, 6.201, 6.5], ["Ru", 4.028, 8.527, 6.5], ["Ru", 8.056, 1.55, 6.5], ["Ru", 6.713, 3.876, 6.5], ["Ru", 5.37, 6.201, 6.5], ["Ru", -3.023, 6.488, 28.754], ["Ru", -4.366, 8.813, 28.754], ["Ru", -0.338, 1.837, 28.754], ["Ru", -1.681, 4.162, 28.754], ["Ru", -0.338, 6.488, 28.754], ["Ru", -1.681, 8.813, 28.754], ["Ru", 2.347, 1.837, 28.754], ["Ru", 1.004, 4.162, 28.754], ["Ru", 2.347, 6.488, 28.754], ["Ru", 1.004, 8.813, 28.754], ["Ru", 5.032, 1.837, 28.754], ["Ru", 3.69, 4.162, 28.754], ["Ru", 5.032, 6.488, 28.754], ["Ru", 3.69, 8.813, 28.754], ["Ru", 7.718, 1.837, 28.754], ["Ru", 6.375, 4.162, 28.754], ["Ru", 6.375, 7.263, 30.893], ["Ru", 10.403, 0.287, 30.893], ["Ru", 9.06, 2.612, 30.893], ["Ru", 7.718, 4.937, 30.893], ["Ru", -1.681, 7.263, 30.893], ["Ru", 2.347, 0.287, 30.893], ["Ru", 1.004, 2.612, 30.893], ["Ru", -0.338, 4.937, 30.893], ["Ru", 1.004, 7.263, 30.893], ["Ru", 5.032, 0.287, 30.893], ["Ru", 3.69, 2.612, 30.893], ["Ru", 2.347, 4.937, 30.893], ["Ru", 3.69, 7.263, 30.893], ["Ru", 7.717, 0.287, 30.893], ["Ru", 6.375, 2.612, 30.893], ["Ru", 5.032, 4.937, 30.893], ["Ru", -4.03, 8.529, 15.135], ["Ru", 0.052, 1.604, 15.099], ["Ru", -1.388, 3.967, 15.037], ["Ru", -2.799, 6.148, 15.088], ["Ru", -1.322, 8.454, 15.108], ["Ru", 2.782, 1.482, 15.094], ["Ru", 1.315, 3.912, 15.096], ["Ru", 0.047, 6.201, 15.099], ["Ru", 1.435, 8.518, 15.051], ["Ru", 5.476, 1.458, 14.972], ["Ru", 3.97, 3.796, 15.054], ["Ru", 2.659, 6.157, 15.102], ["Ru", 4.033, 8.639, 15.097], ["Ru", 8.089, 1.688, 14.972], ["Ru", 6.581, 3.837, 14.939], ["Ru", 5.294, 6.206, 15.12], ["Ru", 0.021, 0.017, 12.918], ["Ru", -1.31, 2.357, 12.885], ["Ru", 8.013, 4.667, 12.879], ["Ru", 6.682, 6.989, 12.913], ["Ru", -2.683, 9.274, 12.915], ["Ru", 1.37, 2.314, 12.929], ["Ru", -0.006, 4.662, 12.921], ["Ru", -1.368, 6.959, 12.93], ["Ru", 0.011, 9.26, 12.89], ["Ru", 4.039, 2.285, 12.891], ["Ru", 2.679, 4.641, 12.926], ["Ru", 1.354, 6.977, 12.927], ["Ru", 8.087, 0.029, 12.89], ["Ru", 6.715, 2.323, 12.845], ["Ru", 5.321, 4.664, 12.878], ["Ru", 4.023, 7.005, 12.934], ["Ru", -4.029, 8.528, 10.783], ["Ru", 0.013, 1.555, 10.779], ["Ru", -1.344, 3.888, 10.774], ["Ru", -2.697, 6.207, 10.779], ["Ru", -1.346, 8.514, 10.779], ["Ru", 2.688, 1.54, 10.782], ["Ru", 1.342, 3.874, 10.787], ["Ru", -0.002, 6.204, 10.787], ["Ru", 1.352, 8.521, 10.778], ["Ru", 5.369, 1.534, 10.761], ["Ru", 4.015, 3.868, 10.774], ["Ru", 2.686, 6.202, 10.789], ["Ru", 4.035, 8.533, 10.783], ["Ru", 8.07, 1.557, 10.76], ["Ru", 6.698, 3.883, 10.757], ["Ru", 5.358, 6.211, 10.779], ["Ta", -1.542, 6.174, 17.301], ["Ta", 6.335, 6.896, 17.375], ["Ta", 3.424, 7.528, 17.327], ["Ta", 0.41, 8.328, 17.327], ["Ta", -2.45, 9.043, 17.381], ["Ta", 0.088, 0.353, 17.372], ["Ta", 7.899, 0.975, 17.343], ["Ta", 4.951, 1.918, 17.353], ["Ta", 2.13, 2.567, 17.319], ["Ta", -0.736, 3.17, 17.303], ["Ta", 7.237, 4.01, 17.319], ["Ta", 4.315, 4.757, 17.339], ["Ta", 1.341, 5.425, 17.367], ["N", -1.199, 7.81, 18.71], ["N", -4.03, 8.555, 18.799], ["N", 3.775, 9.206, 18.75], ["N", 6.207, 0.656, 18.707], ["N", 3.384, 1.433, 18.752], ["N", 0.504, 2.079, 18.697], ["N", 8.366, 2.723, 18.642], ["N", 5.542, 3.501, 18.685], ["N", 2.606, 4.253, 18.644], ["N", -0.332, 4.905, 18.595], ["N", -3.163, 5.648, 18.683], ["N", 4.68, 6.363, 18.755], ["N", 1.7, 7.096, 18.638], ["Ta", -2.82, 7.284, 20.093], ["Ta", 5.039, 8.034, 20.027], ["Ta", 2.065, 8.702, 20.052], ["Ta", 4.513, 0.146, 20.075], ["Ta", 1.744, 0.988, 20.091], ["Ta", 9.62, 1.591, 20.076], ["Ta", 6.798, 2.239, 20.039], ["Ta", 3.852, 3.181, 20.051], ["Ta", 0.921, 3.805, 20.021], ["Ta", -1.913, 4.416, 20.012], ["Ta", 5.97, 5.13, 20.068], ["Ta", 2.956, 5.931, 20.065], ["Ta", 0.044, 6.564, 20.019], ["Ru", 6.328, 7.263, 22.294], ["Ru", 7.698, 5.012, 22.286], ["Ru", 8.963, 2.68, 22.299], ["Ru", 10.43, 0.25, 22.298], ["Ru", 3.715, 7.308, 22.291], ["Ru", 4.938, 4.948, 22.342], ["Ru", 6.266, 2.706, 22.417], ["Ru", 7.774, 0.366, 22.338], ["Ru", 1.08, 7.261, 22.273], ["Ru", 2.341, 4.827, 22.295], ["Ru", 3.654, 2.476, 22.423], ["Ru", 5.163, 0.327, 22.455], ["Ru", -1.567, 7.317, 22.306], ["Ru", -0.337, 4.935, 22.258], ["Ru", 0.952, 2.558, 22.295], ["Ru", 2.392, 0.196, 22.358], ["Ru", -2.998, 6.506, 24.463], ["Ru", -1.684, 4.191, 24.477], ["Ru", -0.366, 1.849, 24.464], ["Ru", -4.36, 8.802, 24.473], ["Ru", 5.02, 6.488, 24.466], ["Ru", 6.364, 4.205, 24.502], ["Ru", 7.705, 1.878, 24.502], ["Ru", 3.695, 8.824, 24.467], ["Ru", 2.351, 6.46, 24.458], ["Ru", 3.658, 4.134, 24.503], ["Ru", 5.03, 1.841, 24.548], ["Ru", 1.053, 8.802, 24.515], ["Ru", -0.308, 6.475, 24.48], ["Ru", 0.982, 4.146, 24.475], ["Ru", 2.314, 1.805, 24.509], ["Ru", -1.639, 8.798, 24.514], ["Ru", 6.377, 7.261, 26.606], ["Ru", 7.72, 4.951, 26.614], ["Ru", 9.057, 2.622, 26.611], ["Ru", 10.403, 0.288, 26.606], ["Ru", 3.689, 7.263, 26.604], ["Ru", 5.022, 4.943, 26.615], ["Ru", 6.376, 2.629, 26.632], ["Ru", 7.73, 0.295, 26.619], ["Ru", 1.016, 7.254, 26.615], ["Ru", 2.34, 4.932, 26.61], ["Ru", 3.675, 2.606, 26.633], ["Ru", 5.047, 0.28, 26.636], ["Ru", -1.669, 7.258, 26.614], ["Ru", -0.337, 4.937, 26.611], ["Ru", 0.991, 2.608, 26.614], ["Ru", 2.348, 0.275, 26.619]]}, "run_times": ["r²SCAN relaxation of a bulk crystal, in our DFT code, 2 runs (2 atoms): 8 s each on 8 vCPUs (AMD EPYC).", "r²SCAN relaxation of the bulk crystals on their common plane lattice, in our DFT code (2 atoms): 31 s on 16 vCPUs (AMD EPYC).", "search for the stack's forms with the learned potentials PET-MAD-XS and PET-MAD, 4 runs (199 atoms): 886 to 1,862 s each on 16 vCPUs (AMD EPYC, Intel Xeon).", "r²SCAN relaxation of the stack, in our DFT code, 6 runs (197 to 199 atoms): 36 to 101 s each on one H100.", "r²SCAN single point of a strained bulk crystal, in our DFT code (2 atoms): 19 s on 16 vCPUs (AMD EPYC).", "r²SCAN single point, in our DFT code, 2 runs (119 to 199 atoms): 83 to 157 s each on one H100.", "r²SCAN relaxation of one of the parted halves, in our DFT code (119 atoms): 21 s on one H100.", "PBEsol relaxation of a bulk crystal, in our DFT code (2 atoms): 10 s on 8 vCPUs (AMD EPYC).", "PBEsol single point, in our DFT code, 2 runs (119 to 199 atoms): 51 to 86 s each on one H100.", "RPBE relaxation of a bulk crystal, in our DFT code (2 atoms): 10 s on 8 vCPUs (AMD EPYC).", "RPBE single point, in our DFT code, 2 runs (119 to 199 atoms): 51 to 83 s each on one H100.", "r²SCAN relaxation of one of the parted halves, in our DFT code (80 atoms): 291 s on 16 vCPUs (Intel Xeon).", "r²SCAN single point, in our DFT code (80 atoms): 1,273 s on 16 vCPUs (AMD EPYC).", "PBEsol single point, in our DFT code (80 atoms): 1,049 s on 16 vCPUs (AMD EPYC).", "RPBE single point, in our DFT code (80 atoms): 746 s on 16 vCPUs (AMD EPYC).", "r²SCAN transmission in our DFT code (375 atoms): 280 s on one H100.", "PBEsol transmission in our DFT code (375 atoms): 271 s on one H100.", "LAK transmission in our DFT code (375 atoms): 332 s on one H100."]}